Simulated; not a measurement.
{"formula": "KMo3O9", "space_group": "C2/m", "property": "the band gap in the modified Becke–Johnson potential, a semilocal stand-in for a hybrid", "method": {"name": "the mBJ potential, starting from the crystal as relaxed in r²SCAN+U (U = 2.7 eV on Mo)", "program": "VASP 6.6.1", "in_general": "Tran and Blaha's potential (2009) is made for gaps. It is self-consistent on the ground state's structure and magnetic order, without spin–orbit coupling. In our tests against measured gaps, it erred by 0.2 eV without bias for 29 common s–p semiconductors, where r²SCAN was 0.55 too low. mBJ averaged 0.7 too low for wide-gap insulators, 0.4 for empty d shells and 1.3 for copper(I). Open d shells can be far off. VASP gives the potential and its levels, and our own scripts find the band edges."}, "structure": {"cell": {"a": 14.634, "b": 7.666, "c": 6.409, "beta": 92.4}, "sites": [["K", "4i", 0.1909, 0, 0.8391], ["Mo", "4i", 0.3768, 0, 0.3616], ["Mo", "8j", 0.0604, 0.2399, 0.2665], ["O", "4g", 0, 0.2442, 0], ["O", "4i", 0.0374, 0, 0.2942], ["O", "4i", 0.2763, 0, 0.4856], ["O", "4i", 0.3481, 0, 0.102], ["O", "4i", 0.4609, 0, 0.6943], ["O", "8j", 0.0826, 0.2634, 0.5861], ["O", "8j", 0.1702, 0.2348, 0.1993]], "relaxed_in": "r²SCAN+U (U = 2.7 eV on Mo)", "starting_structure": "a measured one from the Crystallography Open Database"}, "values": {"band_gap_in_mBJ_in_eV": null, "excess_of_the_least_direct_gap_over_the_band_gap_in_mBJ_in_eV": null}, "notes_on_the_results": {"notes": ["Band gap in mBJ, by VASP, on the structure and in the magnetic order that r²SCAN+U gave: not settled, since the run in r²SCAN from which it starts did not keep the ground state's moments."]}, "run_times": {"this_calculation": ["VASP, r²SCAN starting ground state, with its SCF unconverged, 2 runs (26 atoms, 48 k-points, spin-polarised): 5.7 to 11 min each on 16 vCPUs."]}}